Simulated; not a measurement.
{"formula": "Sr3LaFe4O12", "space_group": "Im-3m", "property": "electric field gradients and quadrupole couplings", "method": {"name": "r²SCAN+U (U = 2.5 eV on Fe)", "program": "dft", "known_error": "In our tests on 74 crystals, none a known magnet or with a U, 83 quadrupole couplings lay typically 10% from the measured ones, but small ones can be far off, and in four salts with nearly degenerate d orbitals Fe's Mössbauer splittings were mostly 1.6 to 3 times too large."}, "notes": ["The gradients are for atoms at rest. Vzz is the tensor's principal value of largest size. A coupling is the size of eQVzz/h, for the isotope's tabulated quadrupole moment Q (Stone, IAEA, INDC(NDS)-0833, 2021).", "The gradients are those of the magnetic state, whose order, uneven filling of the orbitals or slight distortion can give a site a gradient or an asymmetry that the structure's symmetry forbids. Where it makes a site's atoms differ, the largest is given. An NQR line leaves out the hyperfine field of that order, which would split it.", "The remaining notes are on the crystal's structure and ground state.", "r²SCAN+U can choose the wrong magnetic order, or give one to a crystal that really has none."], "caution": "Some of these results are doubtful; see the notes after them.", "structure": {"cell": {"a": 7.74}, "sites": [["Sr", "6b", 0, 0.5, 0.5], ["La", "2a", 0, 0, 0], ["Fe", "8c", 0.25, 0.25, 0.25], ["O", "24h", 0, 0.2465, 0.2465]], "relaxed_in": "r²SCAN+U (U = 2.5 eV on Fe)", "starting_structure": "a guess, made by putting other elements into another crystal's structure, and relaxing or resizing it with learned potentials"}, "values": {"sites": {"Sr": {"Vzz_1e21_V_per_m2": -1.22, "asymmetry": 0.0, "isotope": "87Sr", "quadrupole_coupling_size_MHz": 9.0, "highest_NQR_line_MHz": 1.5}, "La": {"Vzz_1e21_V_per_m2": 0.0}, "Fe": {"Vzz_1e21_V_per_m2": -0.57, "asymmetry": 0.0}, "O": {"Vzz_1e21_V_per_m2": 10.2, "asymmetry": 0.12, "Vzz_axis": "along ⟨100⟩ (towards a neighbouring Fe)", "isotope": "17O", "quadrupole_coupling_size_MHz": 6.3, "highest_NQR_line_MHz": 1.88}}}, "ground_state": {"method": "r²SCAN+U", "program": "dft", "energy_above_hull_meV_per_atom": 0, "magnetic_order": "ferromagnetic"}, "notes_on_the_results": {"notes": ["Among the atoms of O, Vzz lies along 3 different directions.", "By Löwdin's projections, O's p orbital along the axis of Vzz holds 1.53 electrons, and the two across it 1.74 each on average. These counts move charge from anions to cations, so they compare only between sites with like neighbours, and to about 0.03 electron. In our tests such counts followed large changes of a gradient, but not always those of about 10%.", "At Sr and Fe, a coarser mesh of k-points may change the gradient by up to a quarter, or by 0.04 × 10²¹ V/m² where it is small.", "The remaining notes are on the crystal's structure and ground state.", "The Fe ions lie on a symmetry axis and, by a rough count from the net moment, may have their d level partly filled, and no run started from a Jahn–Teller distortion that alternates from ion to ion. So r²SCAN+U could have missed a gap that needs such a distortion, or an order of the orbitals or charges.", "The electrons with a U may settle in several states, and this is the lowest that a search found in this cell.", "The crystal comes out as a metal with its U, which suits insulators: a U favours moments, and an order of charges or orbitals that would open a gap can be missed."]}, "run_times": {"this_property": ["r²SCAN+U single point with electric field gradients, 2 runs (20 atoms, spin-polarised): 21 s (8×8×8 k-mesh) and 31 s (10×10×10 k-mesh) on 16 vCPUs (AMD EPYC).", "r²SCAN+U single point (20 atoms, 8×8×8 k-mesh, spin-polarised): 23 s on 16 vCPUs (AMD EPYC).", "Together these used 20 vCPU-minutes."]}}